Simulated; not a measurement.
{"formula": "C11H16O2S5", "space_group": "P2_1", "property": "electric field gradients and quadrupole couplings", "method": {"name": "r²SCAN+rVV10", "program": "dft", "known_error": "In our tests on 74 crystals, 83 quadrupole couplings of various elements lay typically 10% from the measured ones, and within 25% four times in five, though small ones can be far off."}, "notes": ["The gradients are for atoms at rest. Vzz is the tensor's principal value of largest size. A coupling is the size of eQVzz/h, for the isotope's tabulated quadrupole moment Q (Stone, IAEA, INDC(NDS)-0833, 2021). A site's number counts its element's sites in the structure's order.", "Our tests had no ²H. Where water or a CH₃, NH₃ or NH₄ group turns, a measured coupling is an average, and can be far smaller.", "The remaining notes are on the crystal's structure and ground state.", "In a crystal of molecules, the gap in r²SCAN+rVV10 was typically 35 to 45% narrower than by G₀W₀ in our tests."], "caution": "Some of these results are doubtful; see the notes after them.", "values": {"sites": {"C1": {"Vzz_1e21_V_per_m2": 2.14, "asymmetry": 0.8}, "C2": {"Vzz_1e21_V_per_m2": 3.67, "asymmetry": 0.3}, "C3": {"Vzz_1e21_V_per_m2": 3.8, "asymmetry": 0.11}, "C4": {"Vzz_1e21_V_per_m2": 2.37, "asymmetry": 0.16}, "C5": {"Vzz_1e21_V_per_m2": 2.43, "asymmetry": 0.89}, "C6": {"Vzz_1e21_V_per_m2": -1.91, "asymmetry": 0.36}, "C7": {"Vzz_1e21_V_per_m2": 2.51, "asymmetry": 0.2}, "C8": {"Vzz_1e21_V_per_m2": -1.91, "asymmetry": 0.25}, "C9": {"Vzz_1e21_V_per_m2": 3.84, "asymmetry": 0.15}, "C10": {"Vzz_1e21_V_per_m2": 3.61, "asymmetry": 0.26}, "C11": {"Vzz_1e21_V_per_m2": -1.88, "asymmetry": 0.49}, "H1": {"Vzz_1e21_V_per_m2": 2.57, "asymmetry": 0.08, "isotope": "2H", "quadrupole_coupling_size_MHz": 0.178, "highest_NQR_line_MHz": 0.137}, "H2": {"Vzz_1e21_V_per_m2": 2.71, "asymmetry": 0.05, "isotope": "2H", "quadrupole_coupling_size_MHz": 0.187, "highest_NQR_line_MHz": 0.143}, "H3": {"Vzz_1e21_V_per_m2": 2.66, "asymmetry": 0.05, "isotope": "2H", "quadrupole_coupling_size_MHz": 0.184, "highest_NQR_line_MHz": 0.14}, "H4": {"Vzz_1e21_V_per_m2": 2.55, "asymmetry": 0.07, "isotope": "2H", "quadrupole_coupling_size_MHz": 0.176, "highest_NQR_line_MHz": 0.135}, "H5": {"Vzz_1e21_V_per_m2": 2.66, "asymmetry": 0.03, "isotope": "2H", "quadrupole_coupling_size_MHz": 0.184, "highest_NQR_line_MHz": 0.139}, "H6": {"Vzz_1e21_V_per_m2": 2.71, "asymmetry": 0.02, "isotope": "2H", "quadrupole_coupling_size_MHz": 0.187, "highest_NQR_line_MHz": 0.141}, "H7": {"Vzz_1e21_V_per_m2": 2.66, "asymmetry": 0.07, "isotope": "2H", "quadrupole_coupling_size_MHz": 0.184, "highest_NQR_line_MHz": 0.141}, "H8": {"Vzz_1e21_V_per_m2": 2.7, "asymmetry": 0.04, "isotope": "2H", "quadrupole_coupling_size_MHz": 0.186, "highest_NQR_line_MHz": 0.142}, "H9": {"Vzz_1e21_V_per_m2": 2.61, "asymmetry": 0.07, "isotope": "2H", "quadrupole_coupling_size_MHz": 0.18, "highest_NQR_line_MHz": 0.138}, "H10": {"Vzz_1e21_V_per_m2": 2.69, "asymmetry": 0.04, "isotope": "2H", "quadrupole_coupling_size_MHz": 0.186, "highest_NQR_line_MHz": 0.141}, "H11": {"Vzz_1e21_V_per_m2": 2.66, "asymmetry": 0.03, "isotope": "2H", "quadrupole_coupling_size_MHz": 0.184, "highest_NQR_line_MHz": 0.139}, "H12": {"Vzz_1e21_V_per_m2": 2.66, "asymmetry": 0.03, "isotope": "2H", "quadrupole_coupling_size_MHz": 0.184, "highest_NQR_line_MHz": 0.139}, "H13": {"Vzz_1e21_V_per_m2": 2.57, "asymmetry": 0.07, "isotope": "2H", "quadrupole_coupling_size_MHz": 0.178, "highest_NQR_line_MHz": 0.137}, "H14": {"Vzz_1e21_V_per_m2": 2.57, "asymmetry": 0.08, "isotope": "2H", "quadrupole_coupling_size_MHz": 0.178, "highest_NQR_line_MHz": 0.137}, "H15": {"Vzz_1e21_V_per_m2": 2.54, "asymmetry": 0.07, "isotope": "2H", "quadrupole_coupling_size_MHz": 0.176, "highest_NQR_line_MHz": 0.135}, "H16": {"Vzz_1e21_V_per_m2": 2.57, "asymmetry": 0.08, "isotope": "2H", "quadrupole_coupling_size_MHz": 0.177, "highest_NQR_line_MHz": 0.136}, "O1": {"Vzz_1e21_V_per_m2": -18.6, "asymmetry": 0.93, "Vzz_axis": "at 90° to its shortest bond (to C)", "isotope": "17O", "quadrupole_coupling_size_MHz": 11.5, "highest_NQR_line_MHz": 3.08}, "O2": {"Vzz_1e21_V_per_m2": -18.5, "asymmetry": 0.91, "Vzz_axis": "along b", "isotope": "17O", "quadrupole_coupling_size_MHz": 11.5, "highest_NQR_line_MHz": 3.08}, "S1": {"Vzz_1e21_V_per_m2": -26.6, "asymmetry": 0.63, "isotope": "33S", "quadrupole_coupling_size_MHz": 44.6, "highest_NQR_line_MHz": 23.7}, "S2": {"Vzz_1e21_V_per_m2": 17.2, "asymmetry": 0.62, "isotope": "33S", "quadrupole_coupling_size_MHz": 28.9, "highest_NQR_line_MHz": 15.4}, "S3": {"Vzz_1e21_V_per_m2": -27.1, "asymmetry": 0.61, "isotope": "33S", "quadrupole_coupling_size_MHz": 45.5, "highest_NQR_line_MHz": 24.1}, "S4": {"Vzz_1e21_V_per_m2": 17.2, "asymmetry": 0.62, "isotope": "33S", "quadrupole_coupling_size_MHz": 28.8, "highest_NQR_line_MHz": 15.3}, "S5": {"Vzz_1e21_V_per_m2": -19.0, "asymmetry": 0.97, "isotope": "33S", "quadrupole_coupling_size_MHz": 31.9, "highest_NQR_line_MHz": 18.3}}}, "structure": {"cell": {"a": 8.878, "b": 8.186, "c": 10.011, "beta": 96.89}, "sites": [["C", "2a", 0.0707, 0, 0.3465], ["C", "2a", 0.0897, 0.1257, 0.854], ["C", "2a", 0.1331, 0.7349, 0.071], ["C", "2a", 0.1864, 0.6921, 0.6098], ["C", "2a", 0.1893, 0.2808, 0.1781], ["C", "2a", 0.192, 0.1191, 0.3938], ["C", "2a", 0.2106, 0.2504, 0.9035], ["C", "2a", 0.2453, 0.2397, 0.3198], ["C", "2a", 0.2512, 0.6998, 0.9791], ["C", "2a", 0.2782, 0.6913, 0.7471], ["C", "2a", 0.4141, 0.2523, 0.5527], ["H", "2a", 0.0376, 0.1597, 0.7525], ["H", "2a", 0.0322, 0.0179, 0.2401], ["H", "2a", 0.0764, 0.2304, 0.1515], ["H", "2a", 0.079, 0.853, 0.0443], ["H", "2a", 0.1018, 0.7902, 0.6038], ["H", "2a", 0.115, 0.8757, 0.3598], ["H", "2a", 0.141, 0.005, 0.8473], ["H", "2a", 0.1633, 0.373, 0.9108], ["H", "2a", 0.1884, 0.7421, 0.175], ["H", "2a", 0.1826, 0.4128, 0.1636], ["H", "2a", 0.262, 0.7145, 0.533], ["H", "2a", 0.2946, 0.2574, 0.832], ["H", "2a", 0.3115, 0.5849, 1.0062], ["H", "2a", 0.3352, 0.7989, 0.9885], ["H", "2a", 0.3541, 0.5848, 0.759], ["H", "2a", 0.3493, 0.8017, 0.7587], ["O", "2a", 0.0244, 0.6066, 0.059], ["O", "2a", 0.1765, 0.6911, 0.8457], ["S", "2a", 0.0923, 0.5017, 0.5585], ["S", "2a", 0.2819, 0.099, 0.5566], ["S", "2a", 0.3171, 0.1977, 0.0641], ["S", "2a", 0.3954, 0.3526, 0.3997], ["S", "2a", 0.459, 0.7992, 0.318]], "relaxed_in": "r²SCAN+rVV10", "starting_structure": "a measured one from the Crystallography Open Database"}, "ground_state": {"method": "r²SCAN+rVV10", "program": "dft", "energy_above_hull_meV_per_atom": 176, "magnetic_order": "none"}, "notes_on_the_results": {"notes": ["By Löwdin's projections, O1's p orbital along the axis of Vzz holds 1.88 electrons, and the two across it 1.43 each on average; O2's p orbital along the axis of Vzz holds 1.89 electrons, and the two across it 1.43 each on average. These counts move charge from anions to cations, so they compare only between sites with like neighbours, and to about 0.03 electron. In our tests such counts followed large changes of a gradient, but not always those of about 10%.", "Where the asymmetry is near 1, Vzz's sign and axis say little.", "The remaining notes are on the crystal's structure and ground state.", "Its volume ends 6% smaller than in the measured structure from which it began. The calculation leaves out thermal and zero-point expansion."]}, "run_times": {"this_property": ["r²SCAN+rVV10 single point with electric field gradients (68 atoms, 54 k-points): 21 s on 16 vCPUs (AMD EPYC).", "r²SCAN+rVV10 single point (68 atoms, 54 k-points): 60 s on 16 vCPUs (Intel Xeon).", "Together these used 22 vCPU-minutes."]}}